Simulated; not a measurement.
{"material": "amorphous Ge₂₃Si₁₀S₆₇", "family": "selector and phase-change alloys", "design": {"base": "S", "second": "Ge", "second_percent": 23, "third": "Si", "third_percent": 10, "fourth": null, "fourth_percent": 0}, "nominal_atomic_percent": {"Ge": 23.0, "S": 67.0, "Si": 10.0}, "method": "One cell of this glass, which learned potentials quenched from the melt and DFT then relaxed. One cell's values scatter about the glass's. The melts were cooled under a load, which was chosen to bring six trial glasses near their measured densities. So fast a quench leaves more disorder than a real glass has, and the composition may really crystallise or unmix. VASP then calculated the cells in r²SCAN+rVV10 at one k-point, without spin. A cell counts as relaxed if no force is over 0.15 eV/Å. A learned potential proposes how the ions follow a strain or a field, and directions in which it slides are pinned. That can leave one cell's modulus a fifth too high. The moduli are Voigt's averages, an upper bound. Neighbours are counted within 0.4 Å of the sum of their covalent radii but not across four-membered rings, and their means are over the atoms. The mean bond length averages each kind of bond's median. The formation energy is from the elements' crystals and molecules, whose runs had their own cutoff and k-meshes, with no correction. The electrons' responses are plain r²SCAN's. The spectrum is of independent electrons on a finer mesh, with the empty bands raised by HSE06's shift. Tauc's line is fitted where α is 100,000 to 400,000 per cm. The index is at 1550 nm, from that spectrum alone. The index leaves out the defects' absorption, below the Tauc gap or under 0.25 eV in r²SCAN. A nearly gapless cell's index can be a fifth from the others'.", "check_against_measurements": {"summary": "Against measurements on chalcogenide films and glasses, this method's mean error, and its root-mean-square error in a change, were: density 3% low and 4% (32 cases, and 1 with no value); Young's modulus 14% low and 20% (32 cases); index 7% high and 11% (18 cases); dielectric constant κ 4% high and 24% (8 cases, and 2 with no value); Tauc gap 22% low and 29% (27 cases). Over amorphous materials of all sorts, they were 1% high and 2% for 50 bond lengths, and 1% high and 13% for 53 coordination numbers. Between like materials the Tauc gap did no better than predicting no change. There were too few cases to judge dielectric constant κ. No formation energy or thermal conductivity was compared.", "properties": {"density": {"bar": "met", "least_change_taken_as_resolved": "10%"}, "Young's modulus": {"bar": "missed, with an error in a change of 20%, against a bar of 13% and 44% for predicting no change", "least_change_taken_as_resolved": "22%"}, "refractive index": {"bar": "missed, with an error in a change of 11%, against a bar of 3.5% and 22% for predicting no change", "least_change_taken_as_resolved": "13%"}, "mean bond length": {"bar": "missed, with an error in a change of 2.7% among films, against a bar of 2% and 22% for predicting no change", "least_change_taken_as_resolved": "4%"}, "mean coordination number": {"bar": "missed, with an error in a change of 13% (15% among films), against a bar of 10% and 69% for predicting no change", "least_change_taken_as_resolved": "17%"}}, "failed": {"Tauc gap, between like materials": "an error in a change of 29%, against a bar of 9% and 24% for predicting no change"}}, "atoms_in_the_cell": {"Ge": 23, "S": 67, "Si": 10}, "density_g_per_cm3": 2.405, "youngs_modulus_gpa": 14.547, "mean_coordination": 2.66, "mean_bond_length_angstrom": 2.203, "formation_energy_ev_per_atom": -0.388, "bulk_modulus_gpa": 11.262, "shear_modulus_gpa": 5.661, "failures": [], "structure_from_the_learned_potential": {"cubic_cell_side_angstrom": 14.063, "positions_angstrom": {"Ge": [[6.042, 10.953, 12.968], [13.534, 6.534, 2.1], [9.894, 11.39, 12.74], [5.57, 13.614, 5.705], [5.794, 4.442, 12.32], [6.551, 10.43, 5.064], [13.111, 8.502, 4.858], [7.34, 5.366, 4.784], [9.063, 13.946, 10.718], [9.842, 5.877, 8.924], [8.087, 6.169, 2.082], [9.423, 0.348, 0.141], [2.949, 12.523, 11.977], [6.151, 8.977, 1.807], [9.774, 3.032, 1.348], [4.651, 7.56, 12.974], [4.578, 6.074, 6.608], [9.99, 10.083, 5.731], [8.821, 3.595, 10.505], [0.485, 9.934, 2.156], [8.083, 12.16, 7.576], [13.022, 6.481, 7.905], [5.493, 2.791, 5.887]], "S": [[4.692, 4.171, 0.205], [8.943, 4.906, 0.463], [3.994, 4.32, 5.361], [4.622, 9.523, 11.954], [7.388, 2.941, 12.048], [10.207, 11.548, 7.406], [2.124, 10.242, 0.703], [4.04, 3.773, 11.115], [13.007, 8.558, 7.066], [4.48, 7.7, 1.12], [4.863, 11.86, 4.633], [7.981, 4.625, 8.723], [1.063, 9.212, 4.171], [11.717, 10.175, 4.324], [12.833, 13.965, 7.155], [8.541, 10.775, 4.155], [2.679, 6.585, 12.566], [13.031, 6.799, 10.096], [1.109, 13.625, 4.945], [6.689, 6.647, 6.487], [6.449, 6.539, 12.098], [3.158, 7.703, 6.119], [12.644, 5.227, 0.517], [10.938, 3.602, 3.166], [9.959, 1.746, 9.886], [5.576, 2.011, 8.064], [13.046, 10.378, 9.843], [13.508, 2.686, 5.079], [10.893, 1.991, 13.782], [12.656, 6.438, 4.164], [4.876, 0.095, 7.995], [8.04, 10.258, 12.184], [1.448, 5.448, 2.111], [13.032, 8.532, 1.318], [10.779, 12.62, 11.067], [6.013, 11.084, 1.159], [1.735, 1.635, 7.778], [2.375, 13.609, 0.0], [7.616, 3.259, 5.448], [7.74, 13.777, 6.024], [10.297, 5.209, 11.014], [10.18, 12.395, 0.665], [3.97, 5.837, 8.712], [2.952, 0.618, 10.903], [9.551, 8.1, 8.616], [1.947, 8.649, 9.154], [11.269, 9.649, 12.835], [9.487, 8.022, 6.524], [0.85, 5.442, 7.441], [5.685, 8.686, 3.999], [13.764, 12.006, 2.026], [0.431, 8.809, 12.291], [11.334, 5.121, 7.417], [8.124, 8.176, 1.142], [4.737, 1.199, 4.551], [9.219, 6.231, 4.007], [7.456, 12.886, 9.564], [11.899, 0.242, 3.613], [13.791, 12.279, 12.643], [1.291, 3.428, 13.119], [1.91, 12.424, 8.244], [6.687, 10.41, 7.299], [6.155, 5.399, 2.908], [13.98, 2.124, 1.625], [5.273, 12.853, 12.238], [7.917, 14.036, 12.614], [8.367, 1.355, 1.832]], "Si": [[1.019, 12.066, 0.333], [0.092, 8.595, 10.215], [0.9, 13.857, 7.041], [2.771, 0.196, 8.915], [12.559, 2.255, 3.217], [13.28, 0.555, 5.174], [0.35, 4.088, 0.868], [13.104, 10.388, 11.992], [2.306, 6.943, 7.945], [3.099, 4.506, 12.869]]}}, "structure_relaxed_by_dft": {"cubic_cell_side_angstrom": 14.146, "positions_angstrom": {"Ge": [[6.092, 11.028, 13.084], [13.564, 6.601, 2.099], [9.962, 11.49, 12.84], [5.71, 13.705, 5.749], [5.855, 4.464, 12.429], [6.61, 10.49, 5.115], [13.142, 8.549, 4.868], [7.36, 5.434, 4.868], [9.095, 14.019, 10.8], [9.857, 5.911, 8.98], [8.1, 6.215, 2.139], [9.502, 0.405, 0.121], [2.979, 12.513, 11.994], [6.179, 9.039, 1.863], [9.827, 3.095, 1.346], [4.728, 7.598, 13.102], [4.578, 6.085, 6.711], [10.061, 10.111, 5.788], [8.845, 3.613, 10.592], [0.479, 9.971, 2.168], [8.162, 12.188, 7.654], [13.019, 6.528, 7.907], [5.589, 2.799, 5.977]], "S": [[4.735, 4.227, 0.228], [8.953, 4.975, 0.497], [4.055, 4.312, 5.458], [4.705, 9.563, 12.077], [7.453, 2.956, 12.18], [10.287, 11.543, 7.498], [2.106, 10.212, 0.69], [4.105, 3.758, 11.229], [12.962, 8.615, 7.08], [4.534, 7.72, 1.17], [4.967, 11.964, 4.67], [7.968, 4.675, 8.841], [1.036, 9.226, 4.187], [11.762, 10.232, 4.337], [12.991, 14.082, 7.091], [8.611, 10.816, 4.214], [2.748, 6.641, 12.662], [13.051, 6.8, 10.111], [1.177, 13.802, 4.868], [6.684, 6.701, 6.587], [6.505, 6.569, 12.187], [3.165, 7.709, 6.161], [12.702, 5.305, 0.484], [11.005, 3.677, 3.154], [9.934, 1.745, 9.917], [5.721, 1.943, 8.119], [13.071, 10.385, 9.941], [13.603, 2.76, 5.043], [10.939, 2.083, 13.833], [12.678, 6.486, 4.169], [4.967, 0.044, 8.003], [8.109, 10.322, 12.341], [1.404, 5.54, 2.109], [13.049, 8.615, 1.352], [10.853, 12.738, 11.174], [6.022, 11.149, 1.198], [1.86, 1.644, 7.743], [2.389, 13.598, 14.101], [7.706, 3.343, 5.567], [7.888, 13.814, 6.098], [10.358, 5.217, 11.059], [10.278, 12.54, 0.662], [3.879, 5.868, 8.796], [3.034, 0.552, 10.87], [9.539, 8.14, 8.672], [1.83, 8.684, 9.141], [11.302, 9.715, 12.953], [9.449, 8.083, 6.592], [0.769, 5.501, 7.41], [5.711, 8.747, 4.059], [13.893, 12.059, 2.022], [0.335, 8.728, 12.362], [11.314, 5.169, 7.423], [8.142, 8.221, 1.181], [4.915, 1.222, 4.575], [9.241, 6.293, 4.068], [7.523, 12.871, 9.663], [12.026, 0.307, 3.561], [13.908, 12.241, 12.698], [1.327, 3.518, 13.201], [1.966, 12.512, 8.151], [6.716, 10.479, 7.359], [6.176, 5.425, 2.99], [14.042, 2.221, 1.59], [5.308, 12.897, 12.291], [7.965, 14.118, 12.712], [8.446, 1.394, 1.831]], "Si": [[1.041, 12.062, 0.303], [0.021, 8.593, 10.275], [0.976, 13.983, 6.969], [2.833, 0.174, 8.88], [12.635, 2.338, 3.196], [13.421, 0.623, 5.117], [0.335, 4.179, 0.839], [13.148, 10.366, 12.089], [2.242, 6.966, 7.959], [3.158, 4.561, 12.955]]}}, "run_times": ["melt and quench on a learned NEP in LAMMPS, and an anneal on PET-MAD-S 1.6, 6 runs (100 atoms): 1,232 to 1,411 s each on 4 vCPUs (AMD EPYC).", "r²SCAN+rVV10 relaxation in VASP, 6 runs (100 atoms): 283 to 2,435 s each on 16 vCPUs (AMD EPYC).", "r²SCAN response to a field in VASP, 4 runs (100 atoms): 799 to 3,247 s each on 16 vCPUs (AMD EPYC, Intel Xeon).", "r²SCAN+rVV10 force constants in VASP, 4 runs (100 atoms): 664 to 1,043 s each on 16 vCPUs (AMD EPYC).", "r²SCAN+rVV10 elastic constants in VASP, 6 runs (100 atoms): 967 to 2,715 s each on 16 vCPUs (AMD EPYC, Intel Xeon).", "HSE06 levels in VASP, 4 runs (100 atoms): 170 to 232 s each on 16 vCPUs (AMD EPYC).", "r²SCAN optical spectrum in VASP, 4 runs (100 atoms): 602 to 845 s each on 16 vCPUs (AMD EPYC)."]}